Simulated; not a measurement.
{"series": "Asymmetric high-angle grain boundaries in ScAl (CsCl type)", "what_changes": "the misorientation and the plane, drawn at random from those that fit a small cell, and not from a real film's", "about": "These values are gathered from the members' own records, and the series may have further members that aren't given here. A pair of members is compared in the methods that have both. The methods disagree on it if two put it in opposite orders, each by more than any stated margin, and it's otherwise too close to tell if one is within that margin. Signs are counted likewise. A percentage is null where the mean size is within the margin. Agreement between methods doesn't show that they're right.", "quantities": [{"quantity": "the specific resistance at 300 K, in fΩ m²", "methods_and_checks": ["Plane-wave DFT, of one flat boundary in a small repeat, which r²SCAN relaxed from learned potentials' proposals. A resistance is from the Landauer transmission, and leaves out the perfect crystals' ballistic one. We found no usable measurement of the resistance of a boundary or fault in such a compound. On elemental metals' clean boundaries this method missed its lab check, as in earlier studies, since real polycrystals resisted up to several times as much. These energies haven't been compared with measurements."], "members": [{"member": "asymmetric 33.6° boundary (-2 -13 5)/(-3 -3 2) (Σ33)", "note": "A candidate that r²SCAN put 0.01 J/m² (2%) lower was set aside, since even a grain's middle had left the crystal's sites. That gain may come only from the cell's two boundaries meeting, but between thicker grains this one may spread further. Atoms in the middle between the two boundaries lie up to 0.3 Å from the crystal's sites, so the junction is strained where it meets the perfect crystals, and a longer cell may give other values. The disturbed atoms spread over 11 Å, which leaves on average only 4 Å of undisturbed crystal between one boundary and the next, so thicker grains may give other values. In r²SCAN another form, within 0.03 J/m² of this one, resists 17% less.", "r²SCAN": 4.29, "PBEsol": 4.19, "LAK": 4.5}, {"member": "asymmetric 35.4° boundary (1 -4 1)/(-11 -4 5) (Σ27)", "note": "One or more candidates' relaxations gave no sound result. Atoms in the middle between the two boundaries lie up to 0.2 Å from the crystal's sites, so the junction is strained where it meets the perfect crystals, and a longer cell may give other values. The disturbed atoms spread over 12 Å, which leaves on average only 5 Å of undisturbed crystal between one boundary and the next, so thicker grains may give other values.", "r²SCAN": 4.06, "PBEsol": 4.04, "LAK": 4.19}, {"member": "asymmetric 40.5° boundary (5 -14 3)/(-5 -13 6) (Σ23)", "note": "Atoms in the middle between the two boundaries lie up to 0.2 Å from the crystal's sites, so the junction is strained where it meets the perfect crystals, and a longer cell may give other values. In r²SCAN and PBEsol: a crystal's potential in the slab strays from its bulk's by over 0.15 eV somewhere, so the slab may be too short.", "r²SCAN": 4.42, "PBEsol": 4.36, "LAK": 4.57}, {"member": "asymmetric 48.9° boundary (1 -4 0)/(-10 -2 7) (Σ51)", "note": "One or more candidates' relaxations gave no sound result. Atoms in the middle between the two boundaries lie up to 0.3 Å from the crystal's sites, so the junction is strained where it meets the perfect crystals, and a longer cell may give other values. The disturbed atoms spread over 15 Å, which leaves on average only 2 Å of undisturbed crystal between one boundary and the next, so thicker grains may give other values.", "r²SCAN": 4.16, "PBEsol": 4.07, "LAK": 4.31}, {"member": "asymmetric 61.9° boundary (1 -5 5)/(-7 -1 1) (Σ17)", "note": "Fewer than two of the independent searches ended on a form that r²SCAN puts within 0.03 J/m² of this one, so a lower one may well exist. One or more candidates' relaxations gave no sound result. Atoms in the middle between the two boundaries lie up to 0.3 Å from the crystal's sites, so the junction is strained where it meets the perfect crystals, and a longer cell may give other values. The disturbed atoms spread over 14 Å, which leaves on average only 1 Å of undisturbed crystal between one boundary and the next, so thicker grains may give other values. In r²SCAN, PBEsol and LAK: a crystal's potential in the slab strays from its bulk's by over 0.15 eV somewhere, so the slab may be too short.", "r²SCAN": 3.78, "PBEsol": 3.85, "LAK": 3.84}], "agreement": {"margin": 0.1, "all methods": {"on_each_member's_sign": {"agree": 5, "disagree": 0}, "on_each_pair's_order": {"agree": 8, "disagree": 0, "too_close_to_tell": 2}}, "PBEsol against r²SCAN": {"on_each_member's_sign": {"agree": 5, "disagree": 0}, "on_each_pair's_order": {"agree": 9, "disagree": 0, "too_close_to_tell": 1}, "mean_difference": -0.04, "mean_absolute_difference_as_percent_of_the_mean_size": 1.6, "mean_absolute_difference_in_changes_between_members_as_percent_of_their_mean_size": 27.2}, "LAK against r²SCAN": {"on_each_member's_sign": {"agree": 5, "disagree": 0}, "on_each_pair's_order": {"agree": 8, "disagree": 0, "too_close_to_tell": 2}, "mean_difference": 0.14, "mean_absolute_difference_as_percent_of_the_mean_size": 3.4, "mean_absolute_difference_in_changes_between_members_as_percent_of_their_mean_size": 21.2}}}, {"quantity": "the energy, in J/m²", "methods_and_checks": ["Plane-wave DFT, of one flat boundary in a small repeat, which r²SCAN relaxed from learned potentials' proposals. A resistance is from the Landauer transmission, and leaves out the perfect crystals' ballistic one. We found no usable measurement of the resistance of a boundary or fault in such a compound. On elemental metals' clean boundaries this method missed its lab check, as in earlier studies, since real polycrystals resisted up to several times as much. These energies haven't been compared with measurements."], "members": [{"member": "asymmetric 33.6° boundary (-2 -13 5)/(-3 -3 2) (Σ33)", "note": "A candidate that r²SCAN put 0.01 J/m² (2%) lower was set aside, since even a grain's middle had left the crystal's sites. That gain may come only from the cell's two boundaries meeting, but between thicker grains this one may spread further. Atoms in the middle between the two boundaries lie up to 0.3 Å from the crystal's sites, so the junction is strained where it meets the perfect crystals, and a longer cell may give other values. The disturbed atoms spread over 11 Å, which leaves on average only 4 Å of undisturbed crystal between one boundary and the next, so thicker grains may give other values. In r²SCAN another form, within 0.03 J/m² of this one, resists 17% less.", "r²SCAN": 0.68, "PBEsol": 0.7, "RPBE": 0.57}, {"member": "asymmetric 35.4° boundary (1 -4 1)/(-11 -4 5) (Σ27)", "note": "One or more candidates' relaxations gave no sound result. Atoms in the middle between the two boundaries lie up to 0.2 Å from the crystal's sites, so the junction is strained where it meets the perfect crystals, and a longer cell may give other values. The disturbed atoms spread over 12 Å, which leaves on average only 5 Å of undisturbed crystal between one boundary and the next, so thicker grains may give other values.", "r²SCAN": 0.71, "PBEsol": 0.75, "RPBE": 0.6}, {"member": "asymmetric 40.5° boundary (5 -14 3)/(-5 -13 6) (Σ23)", "note": "Atoms in the middle between the two boundaries lie up to 0.2 Å from the crystal's sites, so the junction is strained where it meets the perfect crystals, and a longer cell may give other values. In r²SCAN and PBEsol: a crystal's potential in the slab strays from its bulk's by over 0.15 eV somewhere, so the slab may be too short.", "r²SCAN": 0.73, "PBEsol": 0.77, "RPBE": 0.6}, {"member": "asymmetric 48.9° boundary (1 -4 0)/(-10 -2 7) (Σ51)", "note": "One or more candidates' relaxations gave no sound result. Atoms in the middle between the two boundaries lie up to 0.3 Å from the crystal's sites, so the junction is strained where it meets the perfect crystals, and a longer cell may give other values. The disturbed atoms spread over 15 Å, which leaves on average only 2 Å of undisturbed crystal between one boundary and the next, so thicker grains may give other values.", "r²SCAN": 0.73, "PBEsol": 0.78, "RPBE": 0.62}, {"member": "asymmetric 61.9° boundary (1 -5 5)/(-7 -1 1) (Σ17)", "note": "Fewer than two of the independent searches ended on a form that r²SCAN puts within 0.03 J/m² of this one, so a lower one may well exist. One or more candidates' relaxations gave no sound result. Atoms in the middle between the two boundaries lie up to 0.3 Å from the crystal's sites, so the junction is strained where it meets the perfect crystals, and a longer cell may give other values. The disturbed atoms spread over 14 Å, which leaves on average only 1 Å of undisturbed crystal between one boundary and the next, so thicker grains may give other values. In r²SCAN, PBEsol and LAK: a crystal's potential in the slab strays from its bulk's by over 0.15 eV somewhere, so the slab may be too short.", "r²SCAN": 0.62, "PBEsol": 0.66, "RPBE": 0.52}], "agreement": {"margin": 0.03, "all methods": {"on_each_member's_sign": {"agree": 5, "disagree": 0}, "on_each_pair's_order": {"agree": 5, "disagree": 0, "too_close_to_tell": 5}}, "PBEsol against r²SCAN": {"on_each_member's_sign": {"agree": 5, "disagree": 0}, "on_each_pair's_order": {"agree": 6, "disagree": 0, "too_close_to_tell": 4}, "mean_difference": 0.038, "mean_absolute_difference_as_percent_of_the_mean_size": 5.5, "mean_absolute_difference_in_changes_between_members_as_percent_of_their_mean_size": 22.2}, "RPBE against r²SCAN": {"on_each_member's_sign": {"agree": 5, "disagree": 0}, "on_each_pair's_order": {"agree": 5, "disagree": 0, "too_close_to_tell": 5}, "mean_difference": -0.112, "mean_absolute_difference_as_percent_of_the_mean_size": 16.1, "mean_absolute_difference_in_changes_between_members_as_percent_of_their_mean_size": 22.2}}}]}